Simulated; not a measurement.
{"formula": "Mg(OH)2", "space_group": "P-3m1", "property": "relaxed structure and ground state", "method": {"name": "r²SCAN", "program": "dft", "in_general": "The crystal is relaxed with density functional theory in a plane-wave PAW code, using r²SCAN, a meta-GGA functional, with spin. DFT starts from a learned potential's guess (PET-MAD or PET-OMat) where that lies near the starting structure, and from the starting structure too where the guess goes far. A few collinear magnetic orders are tried wherever a moment survives, and the relaxation keeps the starting symmetry unless such an order lowers it. All this is at 0 K, for perfectly ordered crystals, without zero-point energy, spin–orbit coupling, a Hubbard U or long-range dispersion forces."}, "structure": {"cell": {"a": 3.144, "c": 4.676}, "sites": [["Mg", "1a", 0, 0, 0], ["O", "2d", "1/3", "2/3", 0.2217], ["H", "2d", "1/3", "2/3", 0.427]], "relaxed_in": "r²SCAN", "starting_structure": "a measured one from the Crystallography Open Database", "before_relaxation": {"space_group": "P-3m1", "cell": {"a": 3.142, "c": 4.766}, "sites": [["Mg", "1a", 0, 0, 0], ["O", "2d", "1/3", "2/3", 0.2216], ["H", "2d", "1/3", "2/3", 0.4303]]}}, "values": {"volume_Å3_per_atom": 8.01, "density_g_per_cm3": 2.42, "formation_energy_eV_per_atom": -1.871, "cohesive_energy_eV_per_atom": 4.28, "band_gap_eV": 5.2, "least_direct_gap_eV": 5.2, "magnetic_order": "none"}, "measured": ["Measured at an unlisted temperature: a = 3.142 Å and c = 4.766 Å (Neues Jahrbuch für Mineralogie. Monatshefte, page 137, 1967; COD 1000054). The relaxed volume is 1.8% smaller. In the measured cell, the relaxed fractional coordinates put every atom within 0.02 Å of its measured place."], "notes_on_the_results": {"notes": ["Relaxed Mg(OH)₂: space group P-3m1, 5 atoms in the primitive cell, 8.01 Å³ per atom, 2.42 g/cm³", "Neighbours: Mg has 6 O at 2.09 Å [MgO₆ octahedron, angles 82 to 98°]. O has 1 H at 0.96 Å and 3 Mg at 2.09 Å. H has 1 O at 0.96 Å, and faces 3 O at 2.45 Å (O–H···O 132°). The shortest Mg–Mg distance is 3.14 Å.", "The strongest bonds, judged by their lengths, form layers, and the shortest contact between those is H–H at 1.94 Å. Between atoms other than H it is O–O at 3.17 Å.", "Formation energy: −1.871 eV per atom, from hcp Mg (space group P6_3/mmc), O₂ molecules and H₂ molecules.", "Cohesive energy: 4.28 eV per atom, from free atoms. The elements' own are Mg 1.71, O 2.84, H 2.34.", "Magnetism: no moments survive from a start with parallel spins.", "Band gap (r²SCAN): 5.20 eV, direct, at Γ."]}, "run_times": {"this_calculation": ["r²SCAN single point (5 atoms, 245 k-points, spin-polarised): 4 s on 4 vCPUs (Intel Xeon).", "r²SCAN relaxation, 2 runs (5 atoms): 3 s (1,176 k-points, 2 steps) and 18 s (245 k-points, 10 steps) on 4 vCPUs (Intel Xeon).", "r²SCAN single point with band energies, 2 runs (5 atoms, 245 k-points): 1 s (bands at 4 k-points) and 2 s (bands at 192 k-points) on 4 vCPUs (Intel Xeon).", "Together these used 1.9 vCPU-minutes."]}}